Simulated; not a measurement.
{"title": "A matched pair for the selective deposition of Ru: RuO₄, with SiMe₂(nBu)(NMe₂) as the inhibitor, on Ru(0001) and on SiOCH", "precursor": "RuO₄ [ruthenium tetroxide]", "inhibitor": "SiMe₂(nBu)(NMe₂) [butyl(dimethylamino)dimethylsilane]", "co-reactant": "H₂ [hydrogen]", "series": ["Selective deposition: RuO₄ [ruthenium tetroxide], after each inhibitor, on two surfaces. The first is bare Ru(0001), and the second is methylated amorphous SiO₂ (a model of SiOCH), with 2.8 Si–CH₃ and 1.4 OH per nm²"], "method": "Plane-wave PAW DFT, on periodic slabs. Learned potentials quenched any glass and proposed the poses and paths, and r²SCAN+rVV10 refined the lowest, so it gives the structures, bond lengths and charges. The other functionals' energies are single points on those structures, with hybrids only where the slab has a gap. A lower pose or path may exist, and only a few sorts of first reaction were searched. On a layer those were up to three sorts at what is left of the surface, and one attack on the inhibitor.", "known_errors": "Such calculations failed our test of whether they predict a measured selectivity. A kinetic rule, which we fixed beforehand, turned their energies into a call of growth on one surface, on the other, or with no selectivity. It was right for 22 of 50 published cases (44%), where always saying “no selectivity” is right for 25. Of the 25 selective cases it got 6 and had 3 backwards, and it called 9 of the other 25 selective. Where all the functionals agreed it was right for 19 of 38. On 24 further cases it got 11, as does that same guess. This tests the slabs, the energies and that rule together, and says nothing of any one energy's accuracy. The simpler comparisons of rates that are given here weren't tested themselves, and neither they nor the methods' agreement should be read as a forecast of whether or where a film grows. Each surface is one small, ideal patch, which is taken to stay as it is. A rate is that of the most reactive site that was found, however scarce, so a face with few such sites can seem as reactive as one with many. Steps, grain boundaries, dirt, later reactions, the precursor's decomposition in the gas and the growth of nuclei are left out, so a ratio of first steps' rates isn't a film's selectivity. This method's transition states missed our check against measurements: r²SCAN+rVV10 put 18 of 19, mostly of small molecules on silicon and metals, lower against the gas than experiments do, and was off by 0.38 eV on average (76% of their mean size, or 3.7 decades in a rate at 250 °C), and rev-vdW-DF2 by 0.30 eV (59%). A second check judged r²SCAN+rVV10's mean errors by pass marks that we fixed beforehand. Its measurements are mostly of small molecules, and its desorptions mostly of weakly bound ones, near 200 K. The 55 free-energy barriers to desorption from metals were 22% off, mostly too high, which passes, but is no better than guessing one value for all (rev-vdW-DF2 was 30% off, mostly too low, and misses). Without Au and Ag r²SCAN+rVV10's error is 32%, which would miss. The 31 on bare oxides and graphite were 18% off, which passes (rev-vdW-DF2 was 29% off, and misses). The 20 prefactors of desorption were 1.5 decades off, mostly too high, which only just passes, but is no better than guessing one value for all. The 16 free-energy barriers to a first reaction on metals were 26% off, mostly too low, which misses (rev-vdW-DF2 was 26% off, mostly too low, and misses). The 14 free-energy barriers to a layer's decomposition on metals were 51% off, mostly too high, which misses, and is no better than guessing one value for all (rev-vdW-DF2 was 50% off, and misses). The worst was four times too high, in a perfect layer that left its fragments no free site, and 3 more layers gave no value. The 10 chances that a precursor reacts at a collision were 4.2 decades off, too high in 8, which misses, and is no better than guessing one value for all (rev-vdW-DF2 was 4.0 decades off, too high in 8, and misses). About half of those references are our estimates from the dose that saturates a face, whereas the calculation is for its best site. The 12 chances that H₂ or CH₄ reacts at a collision with a metal were 1.6 decades off, too high in 12, which passes (rev-vdW-DF2 was 1.0 decades off, too high in 10, and passes). The 43 full layers' densities were 27% off, which misses. On metals the outcome was right for 42 of 43 molecules that react on heating, and 18 of 27 that leave whole, which misses. Another 5 of its slowest cases hadn't ended. No rate was checked for a precursor of Mo, Ru or Hf, on a native oxide, or for any precursor on a layer. The SiOCH slab may not be in its lowest form. ", "definitions": "Energies are electronic ones, in eV, with no zero-point term. A binding energy, a top and a reaction energy count from the surface and the molecule apart, and are negative where they lie lower. A reaction's top is its highest saddle, or what stands in for one, and its products may lie higher still. Its barrier is that top above the whole molecule's bound state, as it's given. No barrier was searched between that state and the gas or a path's start, so the desorption barrier is taken as the binding's size. A reaction's values are those of the site where its path was followed, and its product may lie lower at another. A table of the fastest reaction's rates takes each method's own fastest at each temperature. But on a layer each reaction's way in from the gas was followed too, and gives the top where it's the harder step. A layer's loss counts from the intact layer, with any co-reactant apart. It's that of one of the better-held molecules, so a weaker one may go sooner, and the last ones later. A method that has no value for it is given r²SCAN+rVV10's in the fates. Those and the uptakes are a freshly dosed layer's, before any co-reactant. A star marks what is bound to the surface, and ·H a molecule or ligand that has taken up a hydrogen.", "rates": {"about": "Rates are by transition-state theory, from each named method's energies on r²SCAN+rVV10's structures, with a value for each temperature. The spread is the range of the methods' logarithms. rev-vdW-DF2 and optB88-vdW are close kin, so their agreement shows little. Gases are ideal, with their translation, rigid rotation, symmetry number and spin. Calculated vibrations are r²SCAN+rVV10's harmonic ones, of the whole molecule and of the surface's light atoms that it engages. A small imaginary one counts as real, and any under 50 cm⁻¹ is raised to that. Vibrations from the clean face are r²SCAN+rVV10's harmonic ones for the same sort of state without the inhibitor, so they leave out any entropy that crowding takes. Estimated vibrations come from a rule of ours, which turns a gas's rigid motions into soft vibrations and is fitted to calculated ones, so their prefactors are only typical ones. On 919 calculated states, most of them outside that fit, it misses the free energy's thermal part by 12% on average (about 13-fold in a rate at 280 °C), and by far more with bulky ligands, so it's shifted to match a like calculated state where there is one. Every site is taken to cover 0.2 nm², to match the calculated one, to ignore its neighbours and to trap each molecule that strikes it while it's empty. Desorption follows from that by detailed balance. “At once” marks a constant over kT/h, about 10¹³ s⁻¹, where this theory fails and no spread is given. A reaction's rate is how fast an unreacted site is converted for good, if that were its only reaction. A product can fall back until its by-product leaves, or until a further step uses it up, which is assumed to take a second. Only the time that a site spends unreacted is counted, so a rate can exceed that step's. A layer's group that leaves as a molecule counts as lost only once it's in the gas. An H atom that splits off an arriving molecule on a metal is assumed not to return. The rate includes the wait for a molecule, so it can't exceed the collisions, and methods that all reach that limit may still differ on the barrier. Tunnelling, other conformers and a weakly bound molecule's free gliding are left out, so the spread isn't the whole error. These are single steps on an ideal face, and not rates of growth.", "celsius": [150, 250, 350], "pressures_Pa": {"precursor": 10, "inhibitor": 100, "co-reactant": 100}}, "surfaces": {"Ru(0001)": {"is": "bare Ru(0001)", "work_function_eV": {"r²SCAN+rVV10": 5.15}}, "SiOCH": {"is": "methylated amorphous SiO₂ (a model of SiOCH), with 2.8 Si–CH₃ and 1.4 OH per nm²", "note": "This is one patch of 1.5 nm² of one glass, whose sites differ from each other and from other patches'. It has strained small rings, and hollows about 5 Å deep. Its methyls are all on top, where a real low-k film also has them inside, and often pores.", "slab's_band_edges_from_the_vacuum_eV": {"r²SCAN+rVV10": {"highest_filled": -7.73, "lowest_empty": -1.43}, "HSE06-D3(BJ)": {"highest_filled": -8.57, "lowest_empty": -1.24}}}}, "precursor_on_the_clean_surfaces": {"Ru(0001)": {"cell": "1.01 nm², 64 atoms before the gas, 3×3 k-points and 540 eV", "doubts": ["Some of these results are doubtful; see the notes after them."], "whole_molecule": {"held_by": "9 bonds between its O and the face's Ru and 1 bond between its Ru and the face's Ru", "shortest_distances_Å": {"its O to the face's Ru": 2.13, "its Ru to the face's Ru": 2.78}, "its_most_stretched_bond": "Ru–O, by 17%", "bader_charge_of_the_bound_molecule_e": -1.9, "binding_energy_eV": {"r²SCAN+rVV10": -4.76, "rev-vdW-DF2": -4.09, "optB88-vdW": -4.15, "spread": "0.67 eV (14%)"}, "vibrations": "calculated", "desorption": {"log10_prefactor_per_second_at_250_C": 16.8, "log10_rate_constant_per_second": {"r²SCAN+rVV10": [-39.2, -28.5, -21.2], "rev-vdW-DF2": [-31.1, -21.9, -15.7], "optB88-vdW": [-31.9, -22.5, -16.2], "spread": [8.1, 6.6, 5.5]}}}, "fastest_reaction_by_r²SCAN+rVV10_at_250_C": {"equation": "RuO₄ → RuO₃* + O*", "doubts": ["Some of these results are doubtful; see the notes after them."], "sort": "scission of its Ru–O bond", "lengths_at_its_top_Å": {"Ru–O, parting": 2.31}, "bader_charge_of_the_gas's_atoms_at_its_end_e": -2.4, "barrier_eV": "Its top lies below the bound state that is given.", "top_eV": {"r²SCAN+rVV10": -5.26, "rev-vdW-DF2": -4.54, "optB88-vdW": -4.56, "spread": "0.72 eV (14%)"}, "reaction_energy_eV": {"r²SCAN+rVV10": -5.64, "rev-vdW-DF2": -4.83, "optB88-vdW": -4.86, "spread": "0.81 eV (14%)"}, "vibrations": "calculated", "notes_on_the_results": {"doubts": ["One of its bonds parts where no saddle was located, so its saddle is that of another stage.", "Its reaction energy is that of a lower form of the product, to which no way was calculated."]}}, "log10_rate_of_the_fastest_reaction_per_site_per_second": {"r²SCAN+rVV10": [4.3, 4.3, 4.2], "rev-vdW-DF2": [4.3, 4.3, 4.2], "optB88-vdW": [4.3, 4.3, 4.2], "spread": [0.0, 0.0, 0.0]}, "notes_on_the_results": {"doubts": ["The search for poses also met a reacted state (RuO₄ → RuO₂* + O* + O*) at about -6.7 eV in r²SCAN+rVV10, below the bound molecule and every product on the surface that is given. No path to it is given, so the molecule may be held more firmly than these values and rates suggest.", "One of its paths starts from a minimum at about -5.3 eV in r²SCAN+rVV10, which lies below the bound molecule but wasn't counted as whole. A molecule that settles there is held more firmly, and may face higher barriers, than is given."]}}, "SiOCH": {"cell": "1.45 nm², 109 atoms before the gas, 1×1 k-points and 540 eV", "doubts": ["Some of these results are doubtful; see the notes after them."], "whole_molecule": {"held_by": "1 hydrogen bond between its O and the face's H", "shortest_distances_Å": {"its O to the face's H": 2.04}, "bader_charge_of_the_bound_molecule_e": -0.03, "binding_energy_eV": {"r²SCAN+rVV10": -0.6, "rev-vdW-DF2": -0.48, "optB88-vdW": -0.69, "HSE06-D3(BJ)": -0.7, "ωB97M-V": -0.58, "spread": "0.22 eV (37%)"}, "vibrations": "calculated", "desorption": {"log10_prefactor_per_second_at_250_C": 15.4, "log10_rate_constant_per_second": {"r²SCAN+rVV10": [9.5, 10.7, 11.4], "rev-vdW-DF2": [11.0, 11.9, 12.5], "optB88-vdW": [8.5, 9.8, 10.7], "HSE06-D3(BJ)": [8.4, 9.8, 10.6], "ωB97M-V": [9.8, 10.9, 11.6], "spread": [2.6, 2.1, 1.9]}}}, "fastest_reaction_by_r²SCAN+rVV10_at_250_C": {"equation": "C–H* + RuO₄ → C–(RuO₄·H)*", "doubts": ["Some of these results are doubtful; see the notes after them."], "sort": "addition of the face's C–H to two of its oxo ligands", "lengths_at_its_top_Å": {"C–H, parting": 1.49, "H–O, forming": 1.12, "O–C, forming": 2.27}, "bader_charge_of_the_gas's_atoms_at_its_end_e": -1.21, "barrier_eV": {"r²SCAN+rVV10": 1.39, "rev-vdW-DF2": 1.3, "optB88-vdW": 1.37, "HSE06-D3(BJ)": 1.3, "ωB97M-V": 1.37, "spread": "0.09 eV (6%)"}, "top_eV": {"r²SCAN+rVV10": 0.78, "rev-vdW-DF2": 0.83, "optB88-vdW": 0.68, "HSE06-D3(BJ)": 0.6, "ωB97M-V": 0.79, "spread": "0.23 eV (29%)"}, "reaction_energy_eV": {"r²SCAN+rVV10": -1.36, "rev-vdW-DF2": -1.07, "optB88-vdW": -1.23, "HSE06-D3(BJ)": -2.16, "ωB97M-V": -2.54, "spread": "1.47 eV (108%)"}, "vibrations": "calculated", "log10_prefactor_per_second_at_250_C": 11.5, "notes_on_the_results": {"doubts": ["Its reaction energy is that of a lower form of the product, to which no way was calculated."]}}, "log10_rate_of_the_fastest_reaction_per_site_per_second": {"r²SCAN+rVV10": [-8.9, -7.2, -6.0], "rev-vdW-DF2": [-9.5, -7.7, -6.4], "optB88-vdW": [-7.7, -6.3, -5.2], "HSE06-D3(BJ)": [-6.7, -4.5], "ωB97M-V": [-9.0, -7.3, -6.1]}, "other_reactions": [{"equation": "O–H* + RuO₄ → O–RuO₃(OH)*", "r²SCAN+rVV10": {"top_eV": 0.74, "reaction_energy_eV": 0.54}, "notes_on_the_results": {"doubts": ["At 250 °C its product mostly falls back."]}}], "notes_on_the_results": {"doubts": ["The search for poses also met a reacted state at about -1.7 eV in r²SCAN+rVV10, below the bound molecule and every product on the surface that is given. No path to it is given, so the molecule may be held more firmly than these values and rates suggest."]}}}, "inhibitor_on_the_clean_surfaces": {"Ru(0001)": {"cell": "1.01 nm², 64 atoms before the gas, 3×3 k-points and 510 eV", "doubts": ["Some of these results are doubtful; see the notes after them."], "whole_molecule": {"held_by": "1 bond between its N and the face's Ru", "shortest_distances_Å": {"its N to the face's Ru": 2.33}, "its_most_stretched_bond": "Si–N, by 5%", "bader_charge_of_the_bound_molecule_e": -0.02, "binding_energy_eV": {"r²SCAN+rVV10": -1.82, "rev-vdW-DF2": -1.41, "optB88-vdW": -1.52, "spread": "0.41 eV (23%)"}, "vibrations": "calculated", "desorption": {"log10_prefactor_per_second_at_250_C": 20.2, "log10_rate_constant_per_second": {"r²SCAN+rVV10": [-1.5, 2.7, 5.5], "rev-vdW-DF2": [3.5, 6.7, 8.9], "optB88-vdW": [2.1, 5.6, 7.9], "spread": [5.0, 4.0, 3.4]}}}, "fastest_reaction_by_r²SCAN+rVV10_at_250_C": {"equation": "SiMe₂(nBu)(NMe₂) → C₈H₂₀NSi* + H*, by C–H scission", "doubts": ["Some of these results are doubtful; see the notes after them."], "sort": "scission of one of its C–H bonds", "lengths_at_its_top_Å": {"C–H, parting": 1.45}, "bader_charge_of_the_gas's_atoms_at_its_end_e": -0.64, "barrier_eV": {"r²SCAN+rVV10": 0.28, "rev-vdW-DF2": 0.32, "optB88-vdW": 0.45, "spread": "0.17 eV (61%)"}, "top_eV": {"r²SCAN+rVV10": -1.54, "rev-vdW-DF2": -1.09, "optB88-vdW": -1.07, "spread": "0.47 eV (31%)"}, "reaction_energy_eV": {"r²SCAN+rVV10": -2.59, "rev-vdW-DF2": -2.1, "optB88-vdW": -2.04, "spread": "0.55 eV (21%)"}, "vibrations": "calculated", "log10_prefactor_per_second_at_250_C": 12.2, "notes_on_the_results": {"doubts": ["On its path the molecule comes near its periodic image, so the values include that contact.", "Its reaction energy is that of a lower form of the product, to which no way was calculated."]}}, "log10_rate_of_the_fastest_reaction_per_site_per_second": {"r²SCAN+rVV10": [5.3, 5.3, 5.2], "rev-vdW-DF2": [5.3, 5.3, 5.2], "optB88-vdW": [5.3, 5.3, 5.2], "spread": [0.0, 0.0, 0.0]}, "other_reactions": [{"equation": "SiMe₂(nBu)(NMe₂) → SiMe₂(nBu)* + NMe₂*", "doubts": ["Some of these results are doubtful; see the notes after them."], "r²SCAN+rVV10": {"top_eV": -0.75, "reaction_energy_eV": -2.39}, "notes_on_the_results": {"doubts": ["Another proposed path, which might be lower, came to nothing in DFT.", "On its path the molecule comes near its periodic image, so the values include that contact.", "Its reaction energy is that of a lower form of the product, to which no way was calculated."]}}], "notes_on_the_results": {"doubts": ["The bound molecule comes within 2.3 Å of its periodic image, so its energy includes that contact."]}}, "SiOCH": {"cell": "1.45 nm², 109 atoms before the gas, 1×1 k-points and 540 eV", "whole_molecule": {"held_by": "1 hydrogen bond between its N and the face's H", "shortest_distances_Å": {"its N to the face's H": 1.6}, "bader_charge_of_the_bound_molecule_e": 0.1, "binding_energy_eV": {"r²SCAN+rVV10": -1.05, "rev-vdW-DF2": -1.02, "optB88-vdW": -1.32, "HSE06-D3(BJ)": -1.14, "ωB97M-V": -1.05, "spread": "0.30 eV (29%)"}, "vibrations": "calculated", "desorption": {"log10_prefactor_per_second_at_250_C": 19.2, "log10_rate_constant_per_second": {"r²SCAN+rVV10": [7.8, 10.0, 11.4], "rev-vdW-DF2": [8.1, 10.3, 11.7], "optB88-vdW": [4.5, 7.4, 9.2], "HSE06-D3(BJ)": [6.7, 9.1, 10.7], "ωB97M-V": [7.7, 9.9, 11.4], "spread": [3.6, 2.9, 2.5]}}}, "fastest_reaction_by_r²SCAN+rVV10_at_250_C": {"equation": "O–H* + SiMe₂(nBu)(NMe₂) → O–SiMe₂(nBu)* + HNMe₂", "sort": "exchange of its NMe₂ with the face's O–H", "lengths_at_its_top_Å": {"O–H, parting": 1.76, "H–N, forming": 1.04, "Si–O, forming": 2.36}, "barrier_eV": {"r²SCAN+rVV10": 0.58, "rev-vdW-DF2": 0.57, "optB88-vdW": 0.52, "HSE06-D3(BJ)": 0.61, "ωB97M-V": 0.5, "spread": "0.11 eV (19%)"}, "top_eV": {"r²SCAN+rVV10": -0.46, "rev-vdW-DF2": -0.45, "optB88-vdW": -0.8, "HSE06-D3(BJ)": -0.53, "ωB97M-V": -0.56, "spread": "0.35 eV (76%)"}, "reaction_energy_with_the_by_product_in_the_gas_eV": {"r²SCAN+rVV10": -1.28, "rev-vdW-DF2": -1.19, "optB88-vdW": -1.47, "HSE06-D3(BJ)": -1.41, "ωB97M-V": -1.35, "spread": "0.28 eV (22%)"}, "desorption_barrier_of_the_by_product_eV": {"r²SCAN+rVV10": 0.27, "rev-vdW-DF2": 0.26, "optB88-vdW": 0.35, "HSE06-D3(BJ)": 0.3, "ωB97M-V": 0.28, "spread": "0.09 eV (33%)"}, "vibrations": "calculated", "log10_prefactor_per_second_at_250_C": 11.4}, "log10_rate_of_the_fastest_reaction_per_site_per_second": {"r²SCAN+rVV10": [1.1, 0.3, -0.2], "rev-vdW-DF2": [0.9, 0.2, -0.3], "optB88-vdW": [4.2, 3.6, 2.6], "HSE06-D3(BJ)": [1.8, 1.0, 0.4], "ωB97M-V": [2.2, 1.2, 0.6], "spread": [3.3, 3.4, 2.9]}}}, "inhibitor_layers": {"Ru(0001)": {"form": "a layer of SiC₈H₂₀N from SiMe₂(nBu)(NMe₂), held by C–Ru and N–Ru bonds (SiMe₂(nBu)(NMe₂) → SiC₈H₂₀N* + ½ H₂)", "molecules_in_the_cell": 3, "molecules_per_nm2": 1.9, "height_Å": 7.3, "bonds_to_the_face": {"C–Ru": {"for_each_molecule": 2.7, "mean_Å": 2.29}, "N–Ru": {"for_each_molecule": 1.0, "mean_Å": 2.35}}, "share_of_the_face_hidden_from_above": 0.91, "widest_opening_from_above_Å": 1.8, "widest_opening_with_one_missing_Å": 4.4, "energy_of_adding_the_first_eV": {"r²SCAN+rVV10": -1.97, "rev-vdW-DF2": -1.59, "optB88-vdW": -1.58, "spread": "0.39 eV (20%)"}, "loss_by_heat": {"equation": "C₈H₂₀NSi* → CH₂* + C₇H₁₈NSi*", "doubts": ["Only the scission of one of each molecule's Si–C bonds was searched. Its other bonds may part far sooner.", "Some of these results are doubtful; see the notes after them."], "top_eV": {"r²SCAN+rVV10": 0.27, "rev-vdW-DF2": 0.26, "optB88-vdW": 0.34, "spread": "0.08 eV (30%)"}, "reaction_energy_eV": {"r²SCAN+rVV10": -0.33, "rev-vdW-DF2": -0.25, "optB88-vdW": -0.1, "spread": "0.23 eV (70%)"}, "vibrations": "calculated and estimated", "log10_rate_of_crossing_its_top_per_molecule_per_second": {"r²SCAN+rVV10": [9.7, 10.2, 10.6], "rev-vdW-DF2": [9.8, 10.3, 10.7], "optB88-vdW": [8.8, 9.6, 10.1], "spread": [1.0, 0.7, 0.6]}, "notes_on_the_results": {"doubts": ["By r²SCAN+rVV10 at 250 °C its product mostly falls back, so its rate of crossing is an upper limit on its decomposing by this path.", "In C₈H₂₀NSi* → CH₂* + C₇H₁₈NSi* nothing was followed to the gas. Its products lie where the path ended, which may be far above their lowest places. So the molecule may decompose nearly as fast as it crosses that top."]}}}, "SiOCH": {"form": "a layer of SiC₆H₁₅ from SiMe₂(nBu)(NMe₂), held by Si–O bonds, in place of some of the face's H (SiMe₂(nBu)(NMe₂) + H* → SiC₆H₁₅* + C₂H₇N)", "doubts": ["Some of these results are doubtful; see the notes after them."], "molecules_in_the_cell": 1, "molecules_per_nm2": 0.7, "height_Å": 3.4, "bonds_to_the_face": {"Si–O": {"for_each_molecule": 1.0, "mean_Å": 1.65}}, "share_of_the_face_hidden_from_above": 0.32, "widest_opening_from_above_Å": 7.3, "face's_protons_left_in_the_cell": {"O–H": 1}, "energy_of_adding_the_first_eV": {"r²SCAN+rVV10": -1.28, "rev-vdW-DF2": -1.19, "optB88-vdW": -1.47, "HSE06-D3(BJ)": -1.42, "ωB97M-V": -1.35, "spread": "0.28 eV (22%)"}, "loss_by_H₂": {"equation": "C₆H₁₅Si* + H₂ → C₆H₁₆Si + H*", "top_eV": {"r²SCAN+rVV10": 2.55, "rev-vdW-DF2": 2.46, "optB88-vdW": 2.52, "HSE06-D3(BJ)": 2.55, "ωB97M-V": 2.67, "spread": "0.21 eV (8%)"}, "reaction_energy_with_the_by_product_in_the_gas_eV": {"r²SCAN+rVV10": 1.66, "rev-vdW-DF2": 1.58, "optB88-vdW": 1.91, "HSE06-D3(BJ)": 1.71, "ωB97M-V": 1.73, "spread": "0.33 eV (20%)"}, "vibrations": "calculated", "log10_rate_per_molecule_per_second": {"r²SCAN+rVV10": [-27.4, -21.5, -17.5], "rev-vdW-DF2": [-26.3, -20.6, -16.7], "optB88-vdW": [-27.0, -21.2, -17.2], "HSE06-D3(BJ)": [-27.4, -21.5, -17.5], "ωB97M-V": [-28.9, -22.7, -18.5], "spread": [2.6, 2.1, 1.8]}}, "notes_on_the_results": {"doubts": ["The layer that we call full hides 32% of the face, not counting the face's own groups, and has an opening 7.3 Å wide. One more molecule can be added, and only our criterion on its energy stops the layer there."]}}}, "precursor_on_a_full_layer": {"Ru(0001)": {"note": "These take the layer as given, though r²SCAN+rVV10 doesn't show it to stay at 150 or 250 or 350 °C.", "cell": "1.57 nm², with 190 atoms in the slab and its layer, 2×2 k-points and a cutoff of 540 eV", "not_searched": ["No further reaction was searched, since in the learned potential the precursor reacts freely with the face itself."], "whole_molecule": "No adsorbed state in which it stays whole is given.", "fastest_reaction_by_r²SCAN+rVV10_at_250_C": {"equation": "RuO₄ → RuO₃* + O*", "doubts": ["Some of these results are doubtful; see the notes after them."], "sort": "scission of its Ru–O bond", "lengths_at_its_top_Å": {"Ru–O, parting": 2.3}, "top_eV": {"r²SCAN+rVV10": -4.74, "rev-vdW-DF2": -3.93, "optB88-vdW": -4.2, "spread": "0.81 eV (17%)"}, "vibrations": "from the clean face", "notes_on_the_results": {"doubts": ["Its saddle wasn't followed down to the reactants and the products.", "The search moved inhibitors by up to 2.6 Å across the face, and the energies include that. No barrier to those moves was calculated, so the layer may block more than this shows."]}}, "log10_rate_of_the_fastest_reaction_per_site_per_second": {"r²SCAN+rVV10": [4.3, 4.3, 4.2], "rev-vdW-DF2": [4.3, 4.3, 4.2], "optB88-vdW": [4.3, 4.3, 4.2], "spread": [0.0, 0.0, 0.0]}, "other_reactions": [{"equation": "RuO₄ → its products* (Ru–O parted)", "doubts": ["Some of these results are doubtful; see the notes after them."], "notes_on_the_results": {"doubts": ["No barrier was found.", "That nothing hinders its way from the gas is the learned potential's finding alone.", "The search moved inhibitors by up to 1.9 Å across the face, and the energies include that. No barrier to those moves was calculated, so the layer may block more than this shows."]}}], "notes_on_the_results": {"doubts": ["No sound bound state of the whole precursor was found, but a pose reacted as DFT relaxed it."]}}, "SiOCH": {"cell": "1.45 nm², with 130 atoms in the slab and its layer, 1×1 k-points and a cutoff of 540 eV", "not_searched": ["The clean face's reaction O–H* + RuO₄ → O–RuO₃(OH)* wasn't searched here."], "whole_molecule": {"held_by": "no bond or hydrogen bond, going by distances", "shortest_distances_Å": {"its Ru to the face's O": 3.21}, "height_of_its_Ru_above_the_undisturbed_layer's_highest_heavy_atom_Å": -1.6, "bader_charge_of_the_bound_molecule_e": -0.04, "binding_energy_eV": {"r²SCAN+rVV10": -0.52, "rev-vdW-DF2": -0.35, "optB88-vdW": -0.55, "HSE06-D3(BJ)": -0.51, "spread": "0.20 eV (38%)"}, "vibrations": "estimated", "desorption": {"log10_prefactor_per_second_at_250_C": 15.4, "log10_rate_constant_per_second": {"r²SCAN+rVV10": [10.6, 11.5, 12.1], "rev-vdW-DF2": [12.5, "at once", "at once"], "optB88-vdW": [10.1, 11.2, 11.8], "HSE06-D3(BJ)": [10.6, 11.5, 12.1], "spread": [2.4, null, null]}}}, "fastest_reaction_by_r²SCAN+rVV10_at_250_C": {"equation": "[C₆H₁₄Si]H* + RuO₄ → [C₆H₁₄Si]ORuO₂(OH)*, where the inhibitor's group is in square brackets", "sort": "an attack at a C–H bond of the inhibitor's, whose carbon is bonded to C", "lengths_at_its_top_Å": {"C–H, parting": 1.43, "H–O, forming": 1.15, "C–O, forming": 2.62}, "barrier_eV": {"r²SCAN+rVV10": 1.12, "rev-vdW-DF2": 0.96, "optB88-vdW": 1.09, "HSE06-D3(BJ)": 1.03, "spread": "0.16 eV (14%)"}, "top_eV": {"r²SCAN+rVV10": 0.6, "rev-vdW-DF2": 0.61, "optB88-vdW": 0.53, "HSE06-D3(BJ)": 0.51, "spread": "0.10 eV (17%)"}, "vibrations": "calculated and estimated", "log10_prefactor_per_second_at_250_C": 12.6}, "log10_rate_of_the_fastest_reaction_per_site_per_second": {"r²SCAN+rVV10": [-4.2, -3.6], "rev-vdW-DF2": [-5.6, -4.7, -5.8], "optB88-vdW": [-4.6, -3.7, -4.7], "HSE06-D3(BJ)": [-4.4, -3.3, -2.6]}, "other_reactions": [{"equation": "C–H* + RuO₄ → C–(RuO₄·H)*", "r²SCAN+rVV10": {"top_eV": 0.87}}]}}, "precursor_on_a_layer_with_one_molecule_missing": {"Ru(0001)": {"note": "These take the layer as given, though r²SCAN+rVV10 doesn't show it to stay at 150 or 250 or 350 °C.", "cell": "1.57 nm², with 160 atoms in the slab and its layer, 2×2 k-points and a cutoff of 540 eV", "not_searched": ["No further reaction was searched, since in the learned potential the precursor reacts freely with the face itself."], "whole_molecule": "No adsorbed state in which it stays whole is given.", "fastest_reaction_by_r²SCAN+rVV10_at_250_C": {"equation": "RuO₄ → RuO₃* + O*", "doubts": ["Some of these results are doubtful; see the notes after them."], "sort": "scission of its Ru–O bond", "lengths_at_its_top_Å": {"Ru–O, parting": 2.32}, "top_eV": {"rev-vdW-DF2": -4.62, "optB88-vdW": -4.78}, "vibrations": "from the clean face", "notes_on_the_results": {"doubts": ["Its saddle wasn't followed down to the reactants and the products."]}}, "log10_rate_of_the_fastest_reaction_per_site_per_second": {"r²SCAN+rVV10": [4.3, 4.3, 4.2], "rev-vdW-DF2": [4.3, 4.3, 4.2], "optB88-vdW": [4.3, 4.3, 4.2], "spread": [0.0, 0.0, 0.0]}, "other_reactions": [{"equation": "RuO₄ → its products* (Ru–O parted)", "doubts": ["Some of these results are doubtful; see the notes after them."], "notes_on_the_results": {"doubts": ["No barrier was found.", "That nothing hinders its way from the gas is the learned potential's finding alone."]}}], "notes_on_the_results": {"doubts": ["No sound bound state of the whole precursor was found, but a pose reacted as DFT relaxed it."]}}, "SiOCH": "The cell holds one molecule, so this is the clean surface."}, "comparison": {"about": "These are calculated steps on ideal slabs, and no forecast of whether or where a film grows, even where the methods agree. A rule that we built on such steps called 22 of 50 published cases of selective deposition rightly (44%), where always saying “no selectivity” gets 25. What follows comes from the same states as the rates above. The precursor's uptake is how often an empty site gains it for at least a second. Where the bound molecule stays that long, every collision is assumed to count, less any that a calculated saddle before that state turns back. Otherwise it's the collisions times the chance of its likeliest reaction that leaves its central atom there. It has a range where a product can fall back or carry that atom off, or where the whole molecule, if it ignored its neighbours, would fill most sites but leaves within a second, as the further step that uses that state up takes a second or no time. Where r²SCAN+rVV10 has a by-product leave within that second, its calculated exit is the further step, and gives no range. By our own criterion the inhibitor stays where a lone molecule takes the layer's form within 100 s at 100 Pa, and then can't return to the gas within a second. A form that loses an H to a metal, or an acidic one to a bare metallic nitride's N or a metal's adsorbed O (whose hop to the metal is assumed), stays instead unless it's over 0.2 eV uphill in free energy, with that H adsorbed or gone as H₂ at 0.1 Pa, and always where we lack the H's energy. The layer is then taken to be complete, unless heat removes one of its molecules, or takes one over the top of a scission on a metal (other than a β hydrogen's), within a second, which may only thin it, and the precursor then has no rate. Nor has it where a form that wouldn't last crosses such a top, or loses one of two fragments other than H, sooner than it returns to the gas. Otherwise, where no form stays the surface is taken to be clean, though a few molecules may still break there, and where only another form does, whose layer wasn't calculated, the precursor has no rate. A layer is full by our own cut-off on what a further molecule gains, and a missing molecule's site is as it was before the inhibitor came. Further bonds, cross-links and reactions of a molecule's leftover ligands are left out, and only a few sorts of loss were searched. A form that has given off a by-product is assumed not to return, though on a hydroxylated oxide it might, by taking a neighbouring OH's proton.", "the_inhibitor's_fate": {"Ru(0001)": {"note": "These leave out a possible way of decomposing, which wasn't searched.", "r²SCAN+rVV10": ["thins or decomposes", "thins or decomposes", "thins or decomposes"], "rev-vdW-DF2": ["thins or decomposes", "thins or decomposes", "thins or decomposes"], "optB88-vdW": ["thins or decomposes", "thins or decomposes", "thins or decomposes"]}, "SiOCH": {"note": "These leave out its decomposition, which has no calculated rate.", "r²SCAN+rVV10": ["stays", "stays", "stays"], "rev-vdW-DF2": ["stays", "stays", "stays"], "optB88-vdW": ["stays", "stays", "stays"], "HSE06-D3(BJ)": ["stays", "stays", "stays"], "ωB97M-V": ["stays", "stays", "stays"]}}, "log10_of_the_precursor's_uptake_on_Ru(0001)_over_that_on_SiOCH": {"without the inhibitor": {"r²SCAN+rVV10": [13.2, 11.5, 10.2], "rev-vdW-DF2": [13.8, 11.9, 10.6], "optB88-vdW": [12.0, 10.5, 9.5], "spread": [1.8, 1.4, 1.1]}}, "at_250_C": {"the inhibitor": "By r²SCAN+rVV10, on Ru(0001) the inhibitor thins or decomposes, and on SiOCH it stays. On Ru(0001) heat breaks up a better-held molecule of the layer in very roughly 10^-10 s (C₈H₂₀NSi* → CH₂* + C₇H₁₈NSi*, -0.3 eV), though its fragments may rejoin. What that leaves can differ from the calculated gap. On SiOCH one more molecule would still lower the free energy, by about 0.2 eV, so a real layer may be denser, and may block better. On SiOCH the layer that we call full hides only 32% of the face, not counting any groups of the face's own. On SiOCH no rate is given for the layer's loss by heat.", "without the inhibitor": "By r²SCAN+rVV10, on Ru(0001) the precursor binds by 4.8 eV and stays, and is assumed to be taken up at every collision, which is an upper limit, as any barrier on its way in is left out. On SiOCH the precursor is taken up by reacting (C–H* + RuO₄ → C–(RuO₄·H)*), at about 10^-7 s⁻¹. On SiOCH a reaction whose path wasn't found could be faster. Its calculated uptake is at least tenfold faster on Ru(0001) by all 3 methods."}}, "run_times": {"about": "Measured hours of all the calculations that this pair draws on, most of which other records share. A card is a GPU.", "programs": ["dft", "dft", "PET-MAD-S 1.6.0", "simple-dftd3 1.7"], "r²SCAN+rVV10": {"core_hours": 2749.4}, "rev-vdW-DF2": {"core_hours": 245.05}, "optB88-vdW": {"core_hours": 234.68}, "HSE06-D3(BJ)": {"core_hours": 43.51, "card_hours": 0.06}, "ωB97M-V": {"core_hours": 60.79, "card_hours": 0.12}, "searches, and other runs": {"core_hours": 558.8, "card_hours": 0.15}}}